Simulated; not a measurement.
{"formula": "CdBeSe2", "space_group": "Pna2_1", "property": "refractive index and optical absorption", "method": {"name": "r²SCAN by independent particles, moved to HSE06's gap, without excitons, local fields, phonons or spin–orbit coupling", "program": "dft", "known_error": "In our tests on 54 crystals with direct gaps over 1.2 eV, it missed the refractive index measured below the gap by 3% on average, while Abbe numbers were about a quarter too high, and absorption near the edge was often only half the measured."}, "notes": ["The onsets share the error of HSE06's gap. In our tests on 150 semiconductors to which it gave 1 to 4 eV, HSE06 missed the measured gap by 0.3 eV on average, and was up to about 1 eV too narrow in ionic ones.", "The remaining notes are on the crystal's structure and ground state.", "The gap in r²SCAN is typically 20 to 30% too narrow, by our tests."], "caution": "Some of these results are doubtful; see the notes after them.", "structure": {"cell": {"a": 6.785, "b": 8.032, "c": 6.525}, "sites": [["Cd", "4a", 0.0887, 0.1227, 0], ["Be", "4a", 0.0719, 0.6258, 0.0014], ["Se", "4a", 0.0534, 0.5982, 0.6575], ["Se", "4a", 0.109, 0.1518, 0.5961]], "relaxed_in": "r²SCAN", "starting_structure": "a calculated one from the Alexandria database"}, "values": {"refractive_index_at_long_wavelengths": 2.44, "electronic_permittivity": 5.94, "refractive_index_at_589_nm": 2.58, "refractive_index_at_589_nm_by_polarisation": {"along a": 2.53, "along b": 2.61, "along c": 2.6}, "birefringence_at_long_wavelengths": 0.056, "birefringence_at_589_nm": 0.073, "abbe_number": 12, "onset_of_direct_absorption_at_1_per_μm_eV": 2.89, "onset_above_band_gap_eV": 0.07, "onset_of_direct_absorption_at_10_per_μm_eV": 3.9, "direct_absorption_at_589_nm_per_μm": 0, "efficiency_of_an_ideal_solar_cell_0.5_μm_thick_by_direct_absorption_percent": 5.8}, "ground_state": {"method": "r²SCAN", "program": "dft", "energy_above_hull_meV_per_atom": 26, "magnetic_order": "none"}, "notes_on_the_results": {"notes": ["Every transition is moved up by 0.43 eV, which makes the least direct gap 2.82 eV, as in HSE06. That is also its band gap.", "The transition across r²SCAN's least direct gap, at Γ, is allowed: its Kane energy 2|p|²/m is 3.11 eV, as a mean over polarisations (9.3 along a, 0.00 along b and 0.00 along c). Another strong transition lies only 0.09 eV higher, and isn't counted.", "Some polarisation reaches 1 per μm at 2.85 eV, and at 2.96 eV all of them do, a spread of 0.11 eV. By axis, it is first reached at 2.85 eV along a, 2.88 eV along b and 2.96 eV along c.", "Up to 10 eV, the mean ε₂, smoothed, has peaks of 8.6 at 4.9 eV and 10 at 7.0 eV.", "Sunlight (AM1.5G) offers 3.0 mA/cm² above the band gap of 2.82 eV, of which a film 500 nm thick on a mirror, with no reflection at its front, absorbs 2.5. With only the radiative loss of a perfect absorber with that gap, a film's efficiency would be 5.8%.", "Spin–orbit coupling, which is left out, narrows the least direct gap by 0.13 eV, and may move the onsets by as much. The Abbe number would be lower, with the edge so near to blue light."]}, "run_times": {"this_property": ["HSE06 single point (16 atoms, 36 k-points): 33 s on 16 vCPUs (AMD EPYC).", "r²SCAN single point with independent-particle optics, 2 runs (16 atoms, 48 k-points): 34 s (1 k-point for the optics, 27 empty bands) and 11 min (67 empty bands) on 4 vCPUs (AMD EPYC).", "Together these used 55 vCPU-minutes."]}}